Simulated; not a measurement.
{"film": "amorphous InGaZnO₄ (cooled at 3 K/ps)", "defect": "an oxygen vacancy", "method": "Plane-wave PAW DFT in VASP 6.6.1, with the potentials In_d, Ga_d_GW, Zn, O and H, at 450 eV, in a periodic amorphous cell of about 72 metal atoms, made self-consistent at the one k-point (¼, ¼, ¼). Each run begins with a rough one in PBEsol, which in a charged cell gives a BRMIX warning, as it starts from neutral atoms. Every run is a single point at a structure that r²SCAN relaxed in our DFT code, in a cell that a learned potential had quenched. A defect's structure is a minimum from a search about one site. It needn't be the lowest there, nor its charge the stable one. The cell has one defect for about 100 O, and a uniform background cancels any charge. Its O are matched to the perfect film's by the least movement, which also names any vacant site, and a distance from the defect is from the nearest of that site and its H. r²SCAN and LAK are meta-GGAs, and HSE06 is a screened hybrid. A shift is a core electron's binding energy, as XPS sees it, less its element's mean in the perfect cell. An initial-state shift has no hole, and is that of the depth of r²SCAN's 1s level, for the metals too. A shift with the hole comes from the cost in total energy of taking an electron from one atom's O 1s, In 3d, Ga 2p or Zn 2p shell and out of the cell, while the valence electrons relax, without spin, and the atoms and the other core electrons are held. That cost less the 1s level's depth is set against its mean over eight O, or two atoms of that metal, drawn at random from the perfect cell, and the difference is added to the initial-state shift. A defect's cell is aligned with the perfect one on the levels of the half of the atoms that lie furthest from the defect. The atoms described are any hydroxyl's O, the nearest metal to any H on metal and, where electrons are trapped, the nearby metal or pair of metals whose spheres gain most s electrons in r²SCAN. Beside an H, those must also match the metals that hold the electrons in our DFT code. If that leaves no O or no metal, the most changed one is added, which is that within 4 Å whose 1s level the defect moves most, up or down. In, Ga and Zn count as bonded to O within 2.65, 2.35 and 2.5 Å, and to H within 2.45, 2.2 and 2.25, and H to O within 1.3.", "film's_making": "The film is modelled by 8 cubic, periodic and stoichiometric cells of 168 atoms, with no surface and no hydrogen of their own. A learned potential cooled each from a melt, at 3 K/ps from 1,900 to 700 K, at no pressure. r²SCAN relaxed the cells to zero pressure, though a cube keeps a shear stress of about 1 GPa, and aged them: it put a vacancy (neutral, and +2) or a proton at each O, or a hydride beside each metal atom, relaxed, undid that and relaxed again, and kept any form that was over 0.04 eV lower with no O–O or metal–metal bond. A wider search can still find lower ones. A sputtered or ALD film isn't made so, and its structure may differ.", "known_errors": "An initial-state shift can have the wrong sign beside a defect: in our first 450 or so defects, r²SCAN's hole added 0.4 to 1.0 eV at a hydroxyl, and took 0.3 to 1.0 eV from a metal with trapped electrons, 0.2 ± 0.1 from a hydride's metal and 0.1 ± 0.2 from an O beside a vacancy. Beside a charged defect that was alone, with no free carriers, the shifts would be roughly 0.2 eV higher for each positive charge and lower for each negative one, which can be 100% of them, and that isn't added. The few drawn atoms leave the zero of the shifts with a hole unsure by about 0.04 eV, or 8% of a shift of 0.5 eV. In five defects' cells, a cutoff of 600 eV or four k-points moved r²SCAN's shifts by at most 0.01 eV, or 2% of their mean size. Between gases, such shifts were within about 5% of those of PySCF with all electrons, though each metal had only two or three gases. No larger cell was tried, and no second code has repeated a film.", "lab_check": "Against hydroxyls' measured O 1s shifts in eight crystalline hydroxides and oxyhydroxides, r²SCAN's were 14% (0.16 eV) off on average, mostly too small, which passes our bar of 25%. LAK's and HSE06's were 12% off. In amorphous InGaZnO₄, ZnGa₂O₄ and ZnAl₂O₄, seven separations of O 1s from a metal's line, less the same in that metal's own oxide, were 92% (0.23 eV) off in r²SCAN, which misses that bar, though the sources themselves scatter by 0.1 to 0.3 eV. The shifts of metal–metal bonds in GaSe and InSe had the right sign and were 33% too small, but are too few for a test. No shift at a vacancy or a hydride was checked.", "series": "XPS shifts: oxygen vacancies in amorphous InGaZnO₄ (cooled at 3 K/ps)", "cell": {"name": "cell 8, site 156", "atoms_with_no_defect": "In24 Ga24 Zn24 O96", "side_Å": 12.8, "film's_density_g/cm³": 5.88}, "charge": "0", "metals_about_the_vacant_site_in_the_perfect_film": "In3Zn", "atoms_within_4_Å_of_the_defect_or_described_below,_by_their_numbers_in_this_cell,_xyz_in_Å": "the vacant site: 0.00 0.00 0.00; Zn 69: 0.70 1.40 0.77; In 18: 0.84 -1.57 -0.03; In 21: -1.93 -0.70 1.65; O 85: -2.81 0.13 -0.23; O 143: -1.35 -2.47 0.42; O 131: -0.92 2.43 1.20; O 101: 1.32 -1.07 -2.32; O 118: -0.74 2.24 -1.76; O 83: -0.55 0.33 2.97; In 2: 0.25 0.74 -2.99; O 126: 2.15 0.80 2.11; O 114: 1.39 -1.96 2.12; In 9: -2.34 2.27 -0.39; Ga 35: 1.14 -0.42 3.11; O 84: 2.09 1.45 -2.19; Ga 36: 2.99 -0.19 -1.71; Ga 32: -2.89 -0.45 -2.00; O 112: -1.56 -0.23 -3.23; O 134: 3.20 -1.59 -0.42; O 103: 1.37 3.34 0.29; O 160: 1.05 -3.62 -0.81; Ga 43: 2.03 3.11 -1.40", "about_this_form": ["In r²SCAN this form's highest filled level lies 0.3 to 0.7 eV under the conduction edge. "], "atoms": [{"line": "O 1s of atom 114", "is": "the most changed O within 4 Å", "neighbours_(and_how_many_O_each_metal_has)": "Ga at 1.85 Å (4 O), In at 2.06 Å (5 O), In at 2.26 Å (5 O)", "from_the_defect_Å": 3.21, "in_the_perfect_film": "Ga at 1.86 Å (4 O), In at 2.08 Å (5 O), In at 2.17 Å (6 O)", "moved_from_there_Å": 0.07, "initial-state_shift_in_r²SCAN_eV": -0.06, "of_which_the_change_from_the_perfect_film_eV": -0.26, "shift_with_the_hole_eV": {"r²SCAN": -0.19, "LAK": -0.18, "HSE06": -0.23}}, {"line": "In 3d of atom 18", "is": "a metal with a share of the trapped electrons", "neighbours": "O at 2.21, 2.26, 2.39, 2.40 and 2.40 Å; nearest metal Ga at 3.07 Å", "from_the_defect_Å": 1.78, "in_the_perfect_film": "O at 2.10, 2.10, 2.17, 2.27, 2.34 and 2.35 Å; nearest metal Ga at 3.12 Å", "moved_from_there_Å": 0.31, "s_electrons_gained_in_r²SCAN": 0.15, "initial-state_shift_in_r²SCAN_eV": 0.13, "of_which_the_change_from_the_perfect_film_eV": 0.09, "shift_with_the_hole_eV": {"r²SCAN": -0.65, "LAK": -0.61, "HSE06": -0.76}}], "other_atoms_within_4_Å": {"columns": "the atom (and its neighbours), its distance from the defect in Å, its initial-state shift in r²SCAN, and the change in that from the perfect film, in eV", "rows": ["Zn 69 (3 O, was 4 O) 1.75 0.59 0.71", "In 21 (5 O, was 6 O) 2.64 0.35 -0.02", "O 85 (In3Ga) 2.82 0.33 -0.05", "O 143 (In2GaZn) 2.84 0.02 -0.07", "O 131 (In2Zn2) 2.86 -0.47 0.11", "O 101 (In2Ga2) 2.87 -0.33 -0.14", "O 118 (In3) 2.94 -0.58 -0.06", "O 83 (In2Ga) 3.04 -0.10 0.06", "In 2 (6 O, was 5 O) 3.09 -0.14 0.12", "O 126 (Ga2Zn) 3.12 0.04 0.01", "In 9 (6 O) 3.28 -0.57 -0.04", "Ga 35 (4 O) 3.33 -0.06 -0.07", "O 84 (InGa2) 3.35 0.15 -0.05", "Ga 36 (5 O) 3.45 -0.06 -0.07", "Ga 32 (4 O) 3.54 -0.12 -0.01", "O 112 (InGaZn) 3.59 -0.24 -0.20", "O 134 (In2GaZn) 3.60 -0.13 -0.19", "O 103 (GaZn3) 3.62 -0.24 0.04", "O 160 (In2GaZn) 3.86 0.09 -0.19", "Ga 43 (4 O) 3.96 -0.05 0.01"]}, "initial-state_shifts_in_r²SCAN_of_the_cell's_95_O": {"mean_change_from_the_perfect_film_of_the_13_within_4_Å_eV": -0.08, "greatest_eV": {"here": 0.82, "at_the_same_sites_in_the_perfect_film": 0.76}, "number_over_+0.8_eV": {"here": 1, "at_the_same_sites_in_the_perfect_film": 0}}, "mean_seconds_for_one_hole_on_16_vCPUs,_with_the_last_two_starting_from_r²SCAN's_orbitals": {"the start in PBEsol": 306, "r²SCAN": 540, "LAK": 766, "HSE06": 3614}, "run_times": ["r²SCAN ground state, with core levels and field gradients, in VASP, 2 runs (167 to 168 atoms): 799 to 886 s each on 16 vCPUs (AMD EPYC).", "single points with a core hole in r²SCAN, then LAK, then HSE06, in VASP, 2 runs (167 atoms): 5,220 to 5,232 s each on 16 vCPUs (AMD EPYC, Intel Xeon).", "LAK ground state, with core levels and field gradients, in VASP (167 atoms): 718 s on 16 vCPUs (Intel Xeon).", "HSE06 ground state, with core levels and field gradients, in VASP (167 atoms): 3,408 s on 16 vCPUs (Intel Xeon)."]}